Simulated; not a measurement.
{"property": "adsorption energy", "adsorbate": "Cl", "adsorbate_name": "chlorine atom", "adsorbate_formula": "Cl", "surface": "bare Pt(111)", "series": ["Adsorption of single atoms on bare Pt(111), changing the element", "Adsorption of Cl on the close-packed faces of bare metals, changing the metal"], "definition": "The energy of the slab with one adsorbate, less those of the relaxed clean slab and the free adsorbate, so that a negative one means binding. It has no zero-point, thermal or spin–orbit term.", "method": "Plane-wave PAW DFT, with a dipole correction and Gaussian smearing of 0.2 eV, extrapolated to none. r²SCAN+rVV10 relaxed the slabs at a cutoff of 570 eV with a Γ-centred 3×3 mesh. rev-vdW-DF2, vdW-DF2 and RPBE each relaxed the lowest structure and its references again, with no search of its own (so a looser form may be lower in it) and with the slab scaled to its own lattice, at 510 eV (570 for vdW-DF2). The free adsorbate is in a box, at Γ with 0.01 eV of smearing. The DFT code's cutoffs are the middle of a smooth edge, and its single points have its search for lower electronic states. The slab's runs have no spin, and that with the adsorbate was tested for a magnetic state.", "slab": "The slab was cut from the bulk crystal, with 4 atomic layers. The lowest 2 are held at the bulk's places. Its cell has 64 Pt, and one adsorbate on one side, which is 0.94 per nm².", "search": "The learned potential PET-MAD with D3 and another learned potential proposed poses from 128 starts and 8 further moves. DFT took a few steps in 6 trials, and went on to relax 2. The search didn't look for reactions with the surface or for sites beneath it, which may lie lower. Starts were put in contact, so a barrier may lie between the gas and a structure here.", "known_errors": "Against 21 measured energies of atoms, CH₃, CO and NO on late transition metals, most at a higher coverage than ours, r²SCAN+rVV10 failed our check. It missed them by 0.55 eV on average (23% of their mean), always binding too strongly, and changes between like cases by 0.14 eV (38%). The other methods' errors in the energies were 20% in rev-vdW-DF2, 8% in vdW-DF2 and 8% in RPBE. For CO and NO alone r²SCAN+rVV10's error was 51%, and it put CO on another site on 4 of 5 metals where it is measured on top. None of those adsorbates had Cl. Against the RPA on its own structures, on Cu, Ru, Mo and TiN, r²SCAN+rVV10 bound molecules more strongly by 0.42 eV on average (44%, in 38 cases), and atoms and radicals by 0.45 eV (12%, in 17). rev-vdW-DF2 did so by 21% and 13%. In 70 random cases, two searches that were at least as thorough as this one differed by over 0.05 eV in five (by up to 1.2 eV, or about 50%), and in a sixth only one of them found a minimum with the molecule whole. So a lower structure is missed in a few per cent or more. In 25 cases, 1.3 to 2 times the area moved the energy by 0.02 eV on average (1%), and 0.19 at most. On ten metallic faces two more held layers moved CO's and O's energies by 0.06 eV on average (2%), and by 0.13 at most.", "notes": ["The energies here count from the unsheared slab, with the crystal's own stacking."], "doubts": ["Some of these results are doubtful; see the notes after them."], "adsorption_energy_eV": {"r²SCAN+rVV10": -3.0, "rev-vdW-DF2": -2.87, "vdW-DF2": -2.41, "RPBE": -2.3}, "the_same_from_half_of_Cl2_eV": {"r²SCAN+rVV10": -1.69, "rev-vdW-DF2": -1.45, "vdW-DF2": -1.27, "RPBE": -1.01}, "in_r²SCAN+rVV10": {"geometry": {"about": "A bond here is a distance within 0.4 Å of the sum of two covalent radii, or 0.3 Å with H.", "binding": "It is bonded to 3 Pt of the surface, in a hollow with no atom of the next layer beneath it.", "bonds_to_the_surface": {"adsorbate Cl to surface Pt": {"ang": [2.46, 2.46, 2.46], "bond_index_ICOBI": [0.24, 0.24, 0.24]}}, "height_of_its_lowest_Cl_over_the_outermost_Pt_ang": 1.75, "largest_move_in_the_slab_but_for_H_ang": {"Pt": 0.13}, "shortest_distance_to_its_periodic_images_ang": 11.1}, "parts_of_the_energy_eV": {"straining_the_slab": 0.29, "joining_the_two_in_those_shapes": -3.29}, "rVV10's_term_within_the_whole_eV": -0.22, "bader_charges_e": {"net_on_the_adsorbate's_atoms": -0.31, "at_its_closest_bonds_before_and_after": {"surface Pt": [-0.05, 0.05]}}, "work_function_clean_and_covered_eV": [5.82, 5.67], "d_band_centre_of_the_clean_site_from_the_fermi_level_eV": {"Pt": -2.36}, "moments_muB": {"free_adsorbate": 1.0, "clean_slab": 0.0, "slab_with_the_adsorbate": 0.0, "of_which_on_the_adsorbate_by_hirshfeld": 0.0}, "vibrations": {"about": "Harmonic and unscaled. The slab is fixed but for atoms bonded to the adsorbate (unless 6.5 or more times as heavy as their partner), so some modes are partly the slab's. The zero-point change is with all of it fixed. The adsorbed list has only modes with over 12% of their kinetic energy on the adsorbate.", "adsorbed_per_cm": [233], "change_of_zero_point_energy_on_adsorption_eV": 0.03}, "structure": {"about": "In Å, from the slab's nearest atom, with z along the outward normal.", "cell_ang": [[11.102, 0.0, 0.0], [-5.551, 9.615, 0.0], [0.0, 0.0, 24.0]], "adsorbate": ["Cl -1.50 -0.86 1.75"], "nearest_atoms_of_the_slab": ["Pt 0.00 0.00 0.00", "Pt -1.50 -2.59 0.00", "Pt -2.99 0.00 0.00", "Pt 1.32 -2.49 -0.03", "Pt -4.31 -2.49 -0.03", "Pt -1.50 2.38 -0.03", "Pt -0.11 -1.66 -2.28", "Pt -2.88 -1.66 -2.28", "Pt -1.50 0.74 -2.28", "Pt 2.71 -0.06 0.01"]}}, "as_the_other_functionals_relaxed_it": {"rev-vdW-DF2": {"lattice_longer_by_percent": 0.7, "bond_from_its_Cl_to_Pt_ang": 2.48}, "vdW-DF2": {"lattice_longer_by_percent": 4.9, "bond_from_its_Cl_to_Pt_ang": 2.6}, "RPBE": {"lattice_longer_by_percent": 1.7, "bond_from_its_Cl_to_Pt_ang": 2.52}}, "orbital_levels_from_the_vacuum_eV": {"about": "An empty level within 1.2 eV of the vacuum is left out.", "r²SCAN+rVV10": {"free_adsorbate": {"highest_filled": -8.41, "lowest_empty": -7.13}}}, "notes_on_the_results": {"doubts": ["In r²SCAN+rVV10, the DFT code gave the warning unconfirmed_nonmagnetic_state for the slab with the adsorbate."]}, "runs_below": "They are those on the slab with its adsorbate, and any that ran out of memory. The references' had like inputs, and are left out with their warnings. The first steps were stopped after six on purpose, which the DFT code can call a failure.", "run_times": ["relaxations with a learned potential, and not DFT (65 atoms): 3 s on one shared H100.", "search for poses with the learned potential PET-MAD-S 1.6.0 and D3 (65 atoms): 274 s on 16 vCPUs (Intel Xeon).", "r²SCAN+rVV10 first steps from several poses in the DFT code, 2 runs (65 atoms): 1,049 to 1,749 s each on 8 vCPUs (AMD EPYC).", "r²SCAN+rVV10 relaxation (65 atoms): 506 s on 8 vCPUs (AMD EPYC).", "r²SCAN+rVV10 forces at displaced structures, for vibrations, in the DFT code (65 atoms): 4,481 s on 8 vCPUs (AMD EPYC).", "r²SCAN+rVV10 single point (65 atoms): 3,146 s on 16 vCPUs (Intel Xeon).", "rev-vdW-DF2 relaxation (65 atoms): 220 s on 8 vCPUs (AMD EPYC).", "rev-vdW-DF2 single point (65 atoms): 136 s on 8 vCPUs (AMD EPYC).", "vdW-DF2 relaxation (65 atoms): 279 s on 8 vCPUs (AMD EPYC).", "vdW-DF2 single point (65 atoms): 134 s on 8 vCPUs (AMD EPYC).", "RPBE relaxation (65 atoms): 201 s on 8 vCPUs (AMD EPYC).", "RPBE single point (65 atoms): 113 s on 8 vCPUs (AMD EPYC)."]}